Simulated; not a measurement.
{"step": "CH3OH* → CH2OH* + H*", "face": "Rh(211)", "about": "Part of a network of reactions for the thermal atomic layer deposition of Rh on itself. The slab was cut from the crystal at rev-vdW-DF2's lattice (a = 3.811 Å), and is 8.4 Å thick, with its lowest 50% of atoms held. It has (111) terraces three atoms wide, between (100) steps. In rev-vdW-DF2's tests of this slab with Cl, CO and an adatom, a finer k-mesh than the energies' moved an energy of adsorption by up to 0.02 eV (1.3%), a wider cell (where the site was the same) by 0.006 eV (0.4%), and more held layers by 0.03 eV (1.7%), where the percentages are of those energies' mean size. The clean slab has no moment in rev-vdW-DF2, but r²SCAN+rVV10 has a magnetic state that is 2 meV an atom lower, which isn't used.", "method": "Plane-wave PAW DFT in our DFT code. rev-vdW-DF2 made the structures and vibrations, from starts that learned potentials proposed, and r²SCAN+rVV10, optB88-vdW and RPBE are single points on those structures. optB88-vdW is close kin to rev-vdW-DF2, so their agreement shows little, and RPBE has no dispersion, so it binds large fragments too weakly. A star marks what is adsorbed. Each fragment is alone in its cell on a clean face, where a film that grows is crowded and rough. Energies are electronic, with no zero-point energy unless they say so. The slab is Rh72, with its lowest 36 atoms held, in a cell of 1.07 nm² by 25 Å, with a dipole correction. Its k-mesh is 2×2 shifted for structures and 3×3 for energies, which are extrapolated from a Gaussian smearing of 0.2 eV. Each energy had a search for lower electronic states. rev-vdW-DF2's also tested for a magnet, and the other methods have spin only where it found one. Wavenumbers are with the slab held still, so by the reduced mass the stretch of a bond to one of its atoms is too low, by up to about half where that atom is much the lighter. Reactants and products are each at their lowest found, and apart, from runs that aren't among those timed here. Free molecules and solids were relaxed in rev-vdW-DF2 too, in cells and meshes of their own, and each method has one cutoff for them and the slab. Atoms count as bonded within 1.22 times the sum of their covalent radii plus 0.1 Å, and hollows of different stacking aren't told apart.", "search": "The learned potential PET-MAD began 18 scans and 40 guesses with the bonds half made, and refined the lowest, which it also tried at 24 other places. Another learned potential climbed from 32 copies of the lowest tops. DFT tried 3 of the lowest paths, and a lower one may exist. Moves between sites and conformers are taken to be faster than the step. One calculator jumped between all these structures, which is the likely cause of any warning on its trajectory's energy.", "known_errors": ["Against 15 barriers of small molecules on Ru, Rh, Ir and NiAl, derived from measurements (three are those of functionals that match molecular beams, one of them RPBE), the mean absolute error was 0.41 eV (46% of the mean size) in rev-vdW-DF2, 0.50 (55%) in r²SCAN+rVV10, 0.35 (39%) in optB88-vdW and 0.16 (18%) in RPBE. On average rev-vdW-DF2 put the 7 from the gas 0.56 eV (77%) too low, the 5 splittings on the surface 0.29 eV (31%) too low and the 3 recombinations 0.28 eV (22%) too high. In rev-vdW-DF2, 29 differences between them of over 0.2 eV (0.87 on average) were 58% off, and 86% had the right sign. So rev-vdW-DF2 missed our pass mark (0.2 eV and 25%, with differences under 50% off and 85% right in sign). RPBE met it. Trends between faces are barely tested. No measured case had a halogen, a precursor or a large ligand, or was on Mo or a silicide.", "A random 162 steps were searched again on PET-MAD alone, about three times as hard and from another seed. In rev-vdW-DF2 its top was over 0.1 eV lower (about 14% of a typical barrier) in 24, and that much higher in 11. Only 10 of the lower ones were converged saddles that lead to the products, and those were at most 0.5 eV lower.", "As a test of the program alone, VASP made r²SCAN+rVV10 single points on the same structures for 1099 steps of smaller fragments without spin. Its barriers differed from our DFT code's by a mean 0.004 eV (0.6% of their mean size), and by at most 0.03."], "outcome": "The top is a saddle that was converged on DFT's forces, with a negative curvature along its mode. DFT relaxations from its two sides gave the structures before and after it. Those could stop at 0.05 eV/Å, so either may be a shelf and no true minimum.", "top_above_the_reactants_eV": {"rev-vdW-DF2": 0.46, "r²SCAN+rVV10": 0.42, "optB88-vdW": 0.57, "RPBE": 0.68, "range": "0.26 eV, 49% of their mean size (0.15 eV without RPBE)"}, "top_above_the_free_molecule_eV": {"rev-vdW-DF2": -0.36, "r²SCAN+rVV10": -0.57, "optB88-vdW": -0.28, "RPBE": 0.48, "range": "1.05 eV, 249% of their mean size (0.29 eV without RPBE)", "signs": "differ, but only by RPBE's"}, "reaction_energy_eV": {"rev-vdW-DF2": -0.35, "r²SCAN+rVV10": -0.45, "optB88-vdW": -0.28, "RPBE": -0.16, "range": "0.29 eV, 94% of their mean size (0.17 eV without RPBE)", "signs": "agree"}, "rates": {"about": "By transition-state theory, at kT/h over the highest in free energy of the top and the two sides, with no tunnelling, diffusion or count of equivalent paths. Where two fragments meet, a constant is per site, and is to be multiplied by both coverages. The adsorbate's atoms vibrate harmonically on a rigid slab, with imaginary modes and those under 50 cm⁻¹ raised to that, which understates the entropy of what is loosely bound.", "°C": [200, 300, 400], "forward": {"rev-vdW-DF2_zero_point_change_to_the_top_eV": -0.16, "rev-vdW-DF2_prefactor_over_the_top_at_300_°C_per_s": "3.3e+11", "log10_rate_constant_per_s": {"rev-vdW-DF2": [8.4, 8.9, 9.3], "r²SCAN+rVV10": [8.8, 9.3, 9.6], "optB88-vdW": [7.1, 7.9, 8.5], "RPBE": [6.0, 7.0, 7.6], "range": [2.8, 2.3, 2.0], "range_without_RPBE": [1.7, 1.4, 1.1]}}, "backward": {"rev-vdW-DF2_zero_point_change_to_the_top_eV": -0.02, "rev-vdW-DF2_prefactor_over_the_top_at_300_°C_per_s": "4.4e+12", "log10_rate_constant_per_s": {"rev-vdW-DF2": [4.2, 5.7, 6.7], "r²SCAN+rVV10": [3.6, 5.2, 6.3], "optB88-vdW": [3.7, 5.3, 6.4], "RPBE": [3.8, 5.4, 6.5], "range": [0.6, 0.5, 0.4], "range_without_RPBE": [0.6, 0.5, 0.4]}}, "from_the_gas": {"about": "Of an ideal gas that is trapped at every collision, and then either leaves or takes this step, on 15 sites a nm².", "collisions_per_site_and_s_at_10_Pa": [14000.0, 13000.0, 12000.0], "log10_chance_per_collision": {"rev-vdW-DF2": [-0.1, -0.4, -0.8], "r²SCAN+rVV10": [0.0, 0.0, -0.1], "optB88-vdW": [-0.4, -0.9, -1.3], "RPBE": [-8.4, -7.6, -7.0], "range": [8.4, 7.6, 6.9], "range_without_RPBE": [0.4, 0.9, 1.2]}}}, "in_rev-vdW-DF2": {"apart": {"CH3OH*": "O to 1 Rh", "CH2OH*": "C to 1 Rh; O to 1 Rh", "H*": "H to 2 Rh"}, "along_the_path": {"before": {"eV_against_the_top_on_the_structures_mesh": -0.47, "parting_C1–H2_Å": 1.1, "bonded": "O to 1 Rh"}, "top": {"eV_against_the_top_on_the_structures_mesh": 0.0, "parting_C1–H2_Å": 1.45, "bonded": "C to 1 Rh; H to 2 Rh; O to 1 Rh"}, "after": {"eV_against_the_top_on_the_structures_mesh": -0.53, "parting_C1–H2_Å": 2.61, "bonded": "C to 1 Rh; H to 2 Rh; O to 1 Rh"}}, "at_the_top": {"bonds_to_the_slab_Å": {"C1–Rh(s)": [2.21], "H2–Rh(s)": [1.72, 1.97], "O5–Rh(s)": [2.29]}, "own_bonds_Å": {"C1–H3": 1.1, "C1–H4": 1.1, "C1–O5": 1.42, "O5–H6": 0.99}, "bader_charge_e": 0.02, "bader_charges_e": {"C1": 0.33, "H2": 0.02, "H3": 0.07, "H4": 0.08, "O5": -1.03, "H6": 0.56}, "work_function_eV": {"clean": 5.15, "with_it": 4.74}, "d_band_centre_of_the_bonded_atoms_when_clean_eV": -1.69, "largest_move_of_a_slab_atom_Å": 0.08, "wavenumbers_cm-1": "803i 102 134 210 250 394 573 682 781 946 1061 1157 1306 1371 1546 2933 3002 3299", "structure_Å": "C1 0.00 0.00 1.78; H2 0.66 -0.01 0.49; H3 0.94 0.40 2.20; H4 -0.36 -0.84 2.40; O5 -1.01 1.00 1.74; H6 -0.64 1.81 1.30; Rh(s) -0.33 -1.37 0.08; Rh(s) 1.10 0.40 -1.39; Rh(s) -2.43 0.38 0.04"}}, "notes": ["No barrier was sought between the gas and its adsorbed state."], "run_times": ["a search for a fragment's poses with the learned potential PET-MAD (78 atoms): 266 s on 16 vCPUs (Intel Xeon).", "a search for a step's saddles with the learned potential PET-MAD (78 atoms): 730 s on 16 vCPUs (AMD EPYC).", "rev-vdW-DF2 search for a saddle and its ends in our DFT code, with the learned potential PET-MAD choosing the steps (78 atoms): 959 s on 16 vCPUs (AMD EPYC).", "rev-vdW-DF2 relaxation of a slab in our DFT code (72 atoms): 34 s on 16 vCPUs (AMD EPYC).", "rev-vdW-DF2 single point on a slab in our DFT code, with a search for lower electronic states, 3 runs (72 to 78 atoms): 25 to 435 s each on 16 vCPUs (AMD EPYC).", "r²SCAN+rVV10 single point on a slab in our DFT code, with a search for lower electronic states, 2 runs (72 to 78 atoms): 122 to 456 s each on 16 vCPUs (AMD EPYC, Intel Xeon).", "optB88-vdW single point on a slab in our DFT code, with a search for lower electronic states, 2 runs (72 to 78 atoms): 38 to 62 s each on 16 vCPUs (AMD EPYC).", "RPBE single point on a slab in our DFT code, with a search for lower electronic states, 2 runs (72 to 78 atoms): 29 to 143 s each on 16 vCPUs (AMD EPYC, Intel Xeon).", "searches for saddles and their ends with a learned potential, and not DFT (78 atoms): 27 s on one shared H100.", "rev-vdW-DF2 force constants of an adsorbate by finite differences in our DFT code (78 atoms): 625 s on 16 vCPUs (AMD EPYC)."]}